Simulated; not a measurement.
{"formula": "YNiP", "space_group": "P6_3/mmc", "property": "optical response and colour of a metal", "method": {"name": "r²SCAN", "program": "dft", "known_error": "In our tests on 21 metals, its reflectance near 633 nm missed the measured one by 4 percentage points in the median, but by 19 to 28 in copper, TiN and AuAl₂, and in an earlier test by 38 in VN."}, "notes": ["The spectrum is that of independent particles, without local fields or spin–orbit coupling. The free electrons' damping isn't calculated, but taken as 0.1 eV. The transitions between bands are smeared by 0.1 eV, and their lifetimes, which would smooth peaks and dips, are left out.", "A reflectance is a flat surface's at normal incidence, and the colour is that of its mirror reflection in daylight. They and ε are means over polarisations. The film is free-standing and has that mean ε, and the sunlight is AM1.5G. The sphere is far smaller than the wavelength, and a value for a range is a mean over photon energy. The dip is the lowest clear local minimum from 390 to 750 nm, and its place is only rough.", "The lowest plasmon is taken as the first energy at which ε₁ rises through zero with an ε₂ under 2, or under 5 if that zero is sharp. The strongest peak of energy loss can lie far higher. Over 8 eV ε₁ often grazes zero, so the plasmon can be many eV wide, and another zero could have counted. Its energy hasn't been tested against measurement."], "structure": {"cell": {"a": 3.871, "c": 15.584}, "sites": [["Y", "2a", 0, 0, 0], ["Y", "2b", 0, 0, 0.25], ["Ni", "4f", "1/3", "2/3", 0.1281], ["P", "4f", "1/3", "2/3", 0.6231]], "relaxed_in": "r²SCAN", "starting_structure": "a calculated one from the Materials Project"}, "values": {"unscreened_plasma_energy_of_free_electrons_eV": 3.68, "least_unscreened_plasma_energy_over_polarisations_eV": 3.01, "polarisation_of_plasmon_and_onset": "across c", "lowest_plasmon_eV": 17.35, "interband_onset_eV": null, "reflectance_percent": {"450 nm": 31, "550 nm": 37, "633 nm": 54, "650 nm": 55}, "permittivity_at_633_nm": {"ε1": -1.2, "ε2": 12}, "dip_in_reflectance": {"wavelength_nm": 410, "reflectance_percent": 27}, "interband_ε2": {"0.5 eV": 27, "0.75 eV": 17, "1 eV": 16, "1.25 eV": 13, "1.5 eV": 15, "2 eV": 11, "3 eV": 5.9, "5 eV": 8.5}, "plasmonic_quality_−ε1/ε2_at_633_nm": 0.1, "colour_CIELAB": {"L*": 69, "a*": 12, "b*": 12, "C*": 17}, "sunlight_absorbed_by_an_opaque_piece_percent": 54, "daylight_through_a_10_nm_film_percent": 45, "width_of_hyperbolic_range_eV": 0.0, "absorption_of_a_small_sphere_in_water_um2_per_um3": {"400 to 700 nm": 21, "700 to 1350 nm": 7.4}, "mean_interband_ε2_from_800_to_2500_nm": 16}, "ground_state": {"method": "r²SCAN", "program": "dft", "energy_above_hull_meV_per_atom": 0, "magnetic_order": "none"}, "notes_on_the_results": {"notes": ["The free electrons' plasma energy is 3.68 eV (4.0 across c and 3.0 along c). The plasmon is given for light polarised across c, where the crystal conducts best. That polarisation's ε₁ first rises through zero at 1.32 eV, but with an ε₂ of 14 that is too damped to count as a plasmon. The lowest zero that is sharp, or has little loss, is the plasmon at 17.35 eV.", "Up to 8 eV, the mean ε₂ of the transitions between bands has local peaks of 17 at 1.7 eV and 9.9 at 4.4 eV. For light polarised across c, the ε₂ of the transitions between bands is already over 1 at 0.3 eV, the lowest energy that is looked at, so no onset is given. A clear window, in which it stays under 1 just above the plasmon, is looked for only where the plasmon lies under 5 eV.", "At 633 nm, by axis, ε is −5.9 + 9.3i across c and 8.0 + 18i along c. Depending on the polarisation, it reflects 58% across c and 47% along c, a contrast of 11 points.", "Between 0.5 and 5 eV, a small sphere of it in water absorbs with its most prominent peak at 2.18 eV, where its cross-section for each volume is 27 μm² per μm³ and ε is −1.2 + 6.1i for the polarisation that absorbs most. By 5 eV that cross-section has risen further, to 43. The sphere's plasmon needs ε₁ near −3.5 and a small ε₂.", "From 1.65 eV to 2.26 eV, ε₁ is negative for one polarisation and positive for another, and that is the widest of several such stretches. But to count as hyperbolic it has to be larger in size than ε₂ in both, and no such range is 0.05 eV wide. Within that stretch it comes nearest at 1.90 eV, where ε is −7.0 + 12i across c and 10 + 16i along c."]}, "run_times": {"this_property": ["r²SCAN single point with independent-particle optics (12 atoms, 363 k-points, 101 empty bands): 21 min on 4 vCPUs (AMD EPYC)."]}}